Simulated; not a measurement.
{"formula": "Au2TiAl", "space_group": "Fm-3m", "property": "electron–phonon coupling and superconductivity", "method": {"name": "An attempt at harmonic phonons and their coupling to the electrons by linear response in PBEsol, with spin–orbit coupling", "program": "dft", "known_error": "In our tests on 11 heavy superconductors it gave 0.4 to 3.4 times the measured transition temperatures, and typically 0.8 times."}, "notes": ["The second relaxation has no spin–orbit coupling.", "It's in PBEsol since we don't run r²SCAN's linear response with spin–orbit coupling."], "structure": {"cell": {"a": 6.412}, "sites": [["Au", "8c", 0.25, 0.25, 0.25], ["Ti", "4a", 0, 0, 0], ["Al", "4b", 0.5, 0.5, 0.5]], "relaxed_in": "r²SCAN", "starting_structure": "a calculated one from the Materials Project"}, "values": {"electron_phonon_coupling_lambda": null, "superconducting_temperature_K": null}, "ground_state": {"method": "r²SCAN", "program": "dft", "energy_above_hull_meV_per_atom": 41, "magnetic_order": "none"}, "notes_on_the_results": {"notes": ["No value is given. In PBEsol it has an imaginary harmonic phonon, of 3.4i meV at q = (1, 0, 0) in the reciprocal axes of the cell that is given. The crystal may distort, or be held by its atoms' own motion, or the functional may be wrong. A mode this small can also come from too few k-points. Over the two modes of that frequency, Au has 65% of the atoms' mean square displacement, Al 18% and Ti 17%. Of the mean square motion between Au and its nearest neighbours (Ti and Al), 1% is along the bonds and the rest across them. There were 2 runs, in which the phonons' mesh, the k-points and the Fermi surface's mesh stood for supercells of the following widths. At 14, 41 and 99 Å, some phonons came out imaginary between the calculated wavevectors. At 18, 36 and 117 Å, a calculated phonon was imaginary, at 3.4i meV. For the linear response, the crystal was first relaxed again in PBEsol, where its volume is 1.6% smaller."]}, "run_times": {"this_property": ["PBEsol single point (4 atoms, 5×5×5 k-mesh): 4 s on 4 vCPUs (Intel Xeon).", "PBEsol relaxation, 2 runs (4 atoms): 8 s (8×8×8 k-mesh, 5 steps) and 13 s (15×15×15 k-mesh, 4 steps) on 4 vCPUs (Intel Xeon).", "PBEsol+SOC DFPT electron–phonon coupling with its ground state, Boltzmann resistivity and Eliashberg equations, completed despite an imaginary phonon (4 atoms, 9×9×9 k-mesh, 3×3×3 q-mesh, 22×22×22 fine k- and q-mesh): 23 min on 60 vCPUs (Intel Xeon).", "PBEsol+SOC DFPT electron–phonon coupling with its ground state, Boltzmann resistivity and Eliashberg equations, stopped early after an imaginary phonon (4 atoms, 8×8×8 k-mesh, 4×4×4 q-mesh): 98 s on 60 vCPUs (Intel Xeon).", "Together these used 25 vCPU-hours."]}}